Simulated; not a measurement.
{"material": "amorphous SiO₂/largely crystalline HfO₂ with an oxide layer of 50% Ge and 50% La", "family": "dipole layers between amorphous silica and largely crystalline hafnia", "design": {"dopant": "Ge", "codopant": "La", "share": 50}, "added_cations_1e14_per_cm2": {"Ge": 3.63, "La": 3.63}, "method": "Learned potentials made this structure. NEP89 quenched the two films, and PET-MAD relaxed them, and then, with every mass set to 25 u, melted the middle of the stack at 5000 K, held it at 3200 K for 4.5 ps, cooled it to 1400 K in 9 ps and then to 100 K, and relaxed it. r²SCAN at 500 eV (PAW, Γ point, dipole correction) then relaxed it for up to 12 steps, towards 0.12 eV/Å. Atoms tagged 0 stayed where the potentials put them, and those tagged 2 moved as one body. The undoped stacks' and crystalline oxides' values were calculated beforehand in the DFT code, with the same PAW files. A threshold shift is the vacuum step of a blank, which is the same stack with a layer of HfO₂, less this stack's.", "check_against_measurements": "This method missed its check: for six elements, differences between mean shifts were 0.32 V off, where 0.25 was allowed and predicting no change gives 0.44. That supports a large change's direction, and not its size. The other quantities are unchecked. No measured shift was compared for Ge.", "limits": "There is no silicon channel, gate metal or fixed charge, and the layer was put at the interface by hand. The potentials have no explicit long-range electrostatics. PET-MAD's energies favour large dipoles more than r²SCAN's do, so it probably exaggerates differences between layers. The slab's free faces can set its gap. The melt's height is fixed by an assumed volume for each oxide, which the added thickness mostly repeats.", "note": "This is one small glass. Its step scatters from glass to glass by 0.6 to 1.2 V, depending on the layer, so only the mean of many is a prediction. A state's shares are as the DFT code divides it among the atoms, and another division would give other shares.", "zero_of_the_shifts": "The blank only adds HfO₂ to HfO₂, which should shift nothing, yet its vacuum step lies 0.26 ± 0.05 V from that of the stack with no layer, for an unknown cause. So the zero of these shifts is unsure by about that much, and those from the blank were mostly more negative than the measured ones.", "threshold_shift_of_all_cells_V": {"mean": -0.325, "standard_error": 0.071, "cells": 128, "mean_from_the_stack_with_no_layer": -0.06}, "r2SCAN": {"vacuum_step_hafnia_less_silica_eV": -0.788, "slab_gap_eV": 3.896, "highest_filled_state_shares": {"Si": 0.0, "O": 0.94, "Hf": 0.05, "La": 0.0, "Ge": 0.0}, "lowest_empty_state_shares": {"Si": 0.04, "O": 0.58, "Hf": 0.13, "La": 0.09, "Ge": 0.17}, "threshold_shift_V": -0.605, "largest_force_left_eV_per_angstrom": 1.452, "dopants": {"Ge": {"effective_coordination_number": 4.56, "oxygen_bond_angstrom": 1.814, "share_of_its_oxygens_on_Si": 0.18, "share_of_its_oxygens_on_Hf": 0.65}, "La": {"effective_coordination_number": 4.5, "oxygen_bond_angstrom": 2.378, "share_of_its_oxygens_on_Si": 0.14, "share_of_its_oxygens_on_Hf": 0.76}}, "Si_O_Si_bridges": 45, "oxygens_on_one_Si": 6, "O_O_bonds": 0}, "structure_from_the_learned_potentials": {"cell_angstrom": [10.5, 10.5, 29.0], "elements": "Si O O O O O O O O O Si Si O Si O O O O O Si O O Si Si Si O O Si O O O O O Si Si Si Si O O O Si O Si O O Si O Si O O O O O O O Si Si O O Si O Si Si O O Si O O O O O Si Hf Hf O Hf Hf O O O Hf O Hf O O O O O O O O O O O Hf Hf O O O O O O O O O O O Hf O O O Hf O Hf Hf O Hf O O Hf O Hf Hf O O Hf O O Hf O O Hf Hf O Hf O O O Hf O Hf O O Hf O O La La O O O Ge O Ge O La O O Ge O O O La O O Ge", "tags": "0100100000001111101000011001101000111101010101101010101100100110000111101112121222122222222111221122211212211212121112121222111221112121111212211111111111111111111111", "positions_angstrom": [[1.001, 0.464, 6.107], [0.786, 9.367, 10.039], [0.733, 9.462, 5.481], [10.414, 1.648, 5.766], [2.72, 8.591, 11.682], [9.079, 9.995, 8.445], [3.467, 5.588, 7.32], [7.79, 6.24, 5.119], [2.524, 7.428, 5.494], [0.857, 7.606, 7.432], [3.625, 1.691, 6.571], [9.263, 5.832, 5.702], [10.425, 2.609, 11.863], [4.204, 9.169, 11.411], [8.479, 0.819, 12.111], [4.991, 2.46, 12.624], [7.515, 6.704, 11.445], [1.061, 4.887, 7.669], [1.331, 1.995, 14.017], [0.24, 6.236, 8.062], [2.949, 3.075, 7.058], [9.174, 3.035, 7.799], [0.988, 7.881, 5.83], [8.026, 5.2, 11.173], [2.784, 4.656, 11.06], [4.939, 6.402, 5.171], [7.831, 2.153, 5.741], [1.414, 2.363, 12.451], [10.472, 6.518, 9.598], [4.55, 7.909, 7.251], [4.775, 1.615, 10.156], [6.599, 3.22, 7.799], [0.977, 0.293, 7.713], [2.572, 4.368, 7.932], [9.267, 1.714, 11.064], [0.063, 10.413, 9.005], [0.237, 6.336, 11.158], [7.365, 9.025, 10.293], [10.41, 6.859, 5.11], [0.635, 5.824, 15.708], [3.802, 6.824, 6.286], [8.13, 2.451, 10.107], [9.294, 2.764, 6.175], [7.882, 4.827, 9.589], [5.089, 1.95, 5.903], [6.504, 7.74, 10.787], [2.7, 4.111, 9.538], [7.906, 3.385, 8.776], [2.211, 3.812, 12.333], [3.947, 0.714, 7.804], [4.528, 10.495, 12.291], [9.305, 6.053, 7.326], [10.307, 1.168, 9.937], [6.349, 5.993, 7.281], [1.823, 5.945, 11.277], [4.174, 1.446, 11.66], [7.565, 9.588, 8.775], [6.233, 4.165, 5.344], [0.903, 10.125, 12.776], [6.339, 5.727, 5.674], [6.504, 0.295, 8.549], [4.936, 0.432, 9.042], [1.129, 9.072, 11.609], [2.498, 0.951, 5.659], [7.126, 8.416, 7.756], [6.422, 2.822, 6.212], [9.533, 4.225, 5.45], [9.601, 5.284, 11.663], [5.714, 7.072, 9.546], [2.549, 1.513, 11.599], [4.416, 9.591, 9.838], [5.906, 7.376, 7.986], [5.412, 3.139, 19.734], [3.251, 1.271, 17.304], [7.211, 1.943, 19.662], [8.819, 7.122, 23.462], [5.224, 8.266, 19.704], [1.815, 8.377, 21.877], [0.16, 9.758, 20.295], [1.818, 0.402, 22.072], [3.568, 9.789, 22.361], [5.318, 8.377, 21.879], [0.896, 10.454, 14.829], [0.071, 5.973, 23.885], [3.568, 3.166, 23.832], [8.818, 5.65, 22.076], [0.068, 8.412, 23.834], [5.316, 3.126, 21.876], [7.064, 3.165, 23.832], [7.067, 8.415, 23.837], [3.569, 0.726, 23.886], [8.982, 10.089, 18.425], [8.53, 3.875, 17.781], [4.044, 7.771, 14.76], [3.568, 4.538, 22.361], [0.068, 9.787, 22.364], [9.074, 7.366, 17.701], [3.488, 4.035, 20.148], [0.068, 3.164, 23.83], [7.067, 0.725, 23.89], [1.818, 3.127, 21.876], [7.129, 7.233, 19.666], [0.051, 4.204, 20.224], [3.569, 5.975, 23.888], [3.553, 9.39, 20.201], [8.817, 8.377, 21.879], [5.32, 0.401, 22.072], [8.783, 3.258, 19.768], [1.181, 8.48, 15.282], [5.317, 5.652, 22.073], [7.118, 4.408, 20.197], [7.067, 9.788, 22.366], [9.549, 10.385, 15.084], [1.819, 7.122, 23.459], [4.952, 8.703, 16.226], [2.063, 3.812, 18.0], [7.076, 0.322, 18.51], [8.817, 0.401, 22.077], [10.206, 1.895, 19.119], [5.318, 1.873, 23.46], [7.031, 9.675, 20.252], [8.818, 1.873, 23.461], [5.317, 7.123, 23.462], [7.066, 5.976, 23.886], [3.62, 10.156, 16.358], [3.474, 5.507, 18.327], [4.771, 1.626, 18.645], [0.068, 0.725, 23.886], [1.819, 1.874, 23.459], [0.056, 7.225, 19.992], [5.238, 4.439, 18.235], [1.85, 8.103, 19.757], [7.066, 4.538, 22.361], [3.97, 2.566, 15.905], [0.069, 4.538, 22.36], [2.003, 1.098, 19.038], [3.534, 5.273, 16.199], [7.147, 1.433, 16.72], [8.925, 8.285, 19.683], [1.821, 5.652, 22.069], [0.411, 7.464, 16.86], [3.564, 8.416, 23.831], [8.817, 3.127, 21.877], [1.618, 2.984, 19.74], [7.087, 4.273, 12.156], [5.672, 9.488, 18.104], [2.454, 6.603, 14.224], [0.695, 3.438, 15.917], [1.908, 6.824, 18.009], [5.343, 8.112, 11.848], [0.251, 7.718, 11.998], [0.3, 0.213, 18.772], [4.743, 4.792, 13.991], [4.716, 4.103, 15.66], [4.988, 7.114, 17.72], [7.13, 5.95, 17.849], [4.358, 4.968, 11.327], [3.609, 6.853, 19.888], [5.382, 4.158, 12.506], [1.283, 1.198, 16.502], [9.001, 2.874, 15.201], [6.501, 4.172, 15.883], [7.628, 0.465, 14.243], [6.522, 9.3, 15.304], [1.06, 9.221, 18.053], [7.786, 3.017, 16.4]]}, "structure_after_r2SCAN": {"cell_angstrom": [10.5, 10.5, 29.0], "elements": "Si O O O O O O O O O Si Si O Si O O O O O Si O O Si Si Si O O Si O O O O O Si Si Si Si O O O Si O Si O O Si O Si O O O O O O O Si Si O O Si O Si Si O O Si O O O O O Si Hf Hf O Hf Hf O O O Hf O Hf O O O O O O O O O O O Hf Hf O O O O O O O O O O O Hf O O O Hf O Hf Hf O Hf O O Hf O Hf Hf O O Hf O O Hf O O Hf Hf O Hf O O O Hf O Hf O O Hf O O La La O O O Ge O Ge O La O O Ge O O O La O O Ge", "tags": "0100100000001111101000011001101000111101010101101010101100100110000111101112121222122222222111221122211212211212121112121222111221112121111212211111111111111111111111", "positions_angstrom": [[1.001, 0.464, 6.107], [0.792, 9.399, 10.018], [0.733, 9.462, 5.481], [10.414, 1.648, 5.766], [2.726, 8.616, 11.633], [9.079, 9.995, 8.445], [3.467, 5.588, 7.32], [7.79, 6.24, 5.119], [2.524, 7.428, 5.494], [0.857, 7.606, 7.432], [3.625, 1.691, 6.571], [9.263, 5.832, 5.702], [10.447, 2.704, 11.775], [4.203, 9.234, 11.389], [8.609, 0.859, 12.131], [4.938, 2.566, 12.543], [7.533, 6.749, 11.438], [1.061, 4.887, 7.669], [1.479, 2.058, 13.871], [0.24, 6.236, 8.062], [2.949, 3.075, 7.058], [9.174, 3.035, 7.799], [0.988, 7.881, 5.83], [8.043, 5.243, 11.169], [2.795, 4.745, 10.997], [4.939, 6.402, 5.171], [7.831, 2.153, 5.741], [1.45, 2.47, 12.32], [10.4, 6.568, 9.576], [4.55, 7.909, 7.251], [4.844, 1.659, 10.106], [6.599, 3.22, 7.799], [0.977, 0.293, 7.713], [2.572, 4.368, 7.932], [9.302, 1.761, 11.031], [0.057, 10.431, 8.996], [0.231, 6.407, 11.128], [7.384, 9.053, 10.295], [10.41, 6.859, 5.11], [0.56, 6.215, 15.231], [3.802, 6.824, 6.286], [8.116, 2.434, 10.096], [9.294, 2.764, 6.175], [7.912, 4.826, 9.591], [5.089, 1.95, 5.903], [6.514, 7.774, 10.779], [2.72, 4.107, 9.519], [7.906, 3.385, 8.776], [2.181, 3.956, 12.28], [3.947, 0.714, 7.804], [4.416, 10.584, 12.25], [9.305, 6.053, 7.326], [10.32, 1.212, 9.892], [6.349, 5.993, 7.281], [1.835, 6.046, 11.128], [4.171, 1.54, 11.579], [7.565, 9.588, 8.775], [6.233, 4.165, 5.344], [0.981, 10.262, 12.701], [6.339, 5.727, 5.674], [6.504, 0.295, 8.549], [4.949, 0.451, 9.028], [1.14, 9.146, 11.59], [2.498, 0.951, 5.659], [7.126, 8.416, 7.756], [6.422, 2.822, 6.212], [9.533, 4.225, 5.45], [9.615, 5.349, 11.669], [5.738, 7.079, 9.545], [2.56, 1.681, 11.396], [4.413, 9.624, 9.815], [5.906, 7.376, 7.986], [5.479, 3.864, 19.233], [3.512, 1.387, 17.213], [7.293, 2.648, 19.161], [8.773, 7.903, 22.899], [5.102, 8.941, 19.163], [1.77, 9.157, 21.315], [0.125, 10.522, 19.672], [1.773, 1.182, 21.51], [3.522, 10.569, 21.799], [5.272, 9.157, 21.317], [1.459, 10.598, 14.76], [0.025, 6.753, 23.323], [3.522, 3.946, 23.27], [8.772, 6.43, 21.513], [0.022, 9.193, 23.272], [5.271, 3.906, 21.314], [7.018, 3.945, 23.269], [7.022, 9.195, 23.274], [3.524, 1.506, 23.323], [8.857, 10.839, 17.837], [8.548, 4.512, 17.214], [4.43, 7.988, 14.248], [3.523, 5.318, 21.798], [0.022, 10.568, 21.801], [9.1, 7.937, 17.245], [3.533, 4.743, 19.59], [0.023, 3.944, 23.268], [7.021, 1.506, 23.328], [1.773, 3.908, 21.314], [7.059, 8.007, 19.024], [0.023, 4.926, 19.706], [3.523, 6.755, 23.326], [3.472, 10.125, 19.622], [8.772, 9.157, 21.317], [5.274, 1.182, 21.509], [8.826, 3.967, 19.197], [1.819, 8.602, 14.842], [5.271, 6.432, 21.51], [7.091, 5.152, 19.577], [7.022, 10.568, 21.803], [10.158, 10.052, 15.35], [1.774, 7.902, 22.897], [4.902, 9.13, 15.685], [1.878, 4.628, 17.617], [6.815, 1.057, 18.039], [8.771, 1.181, 21.514], [10.274, 2.614, 18.584], [5.273, 2.653, 22.897], [6.892, 10.386, 19.671], [8.772, 2.653, 22.898], [5.272, 7.903, 22.899], [7.021, 6.756, 23.323], [3.494, 10.671, 15.495], [3.326, 6.163, 17.903], [5.055, 2.173, 18.302], [0.023, 1.505, 23.324], [1.774, 2.654, 22.897], [-0.044, 7.953, 19.614], [5.162, 4.942, 17.52], [1.72, 8.768, 19.236], [7.021, 5.319, 21.798], [3.796, 3.005, 15.952], [0.023, 5.318, 21.798], [2.138, 1.798, 18.661], [3.453, 5.74, 15.854], [7.158, 1.994, 16.195], [8.9, 9.036, 19.073], [1.775, 6.432, 21.507], [0.389, 7.961, 16.198], [3.518, 9.196, 23.269], [8.772, 3.907, 21.315], [1.585, 3.633, 19.256], [7.071, 4.329, 12.124], [5.221, 10.316, 17.539], [2.687, 6.842, 13.772], [0.903, 3.894, 15.539], [1.743, 7.363, 17.599], [5.347, 8.182, 11.8], [0.268, 7.786, 11.977], [0.289, 0.9, 18.032], [4.607, 4.887, 13.882], [4.727, 4.489, 15.687], [4.913, 7.75, 17.258], [7.161, 6.659, 17.257], [4.358, 5.08, 11.268], [3.546, 7.558, 19.42], [5.36, 4.249, 12.474], [1.261, 1.547, 16.393], [9.202, 3.18, 14.847], [6.55, 4.604, 15.387], [8.361, 0.427, 14.406], [6.732, 9.582, 15.273], [1.106, 9.788, 17.521], [7.886, 3.549, 15.867]]}, "run_times": ["melt and quench of 2 cells with the learned potential PET-MAD, 64 runs (166 atoms): 2,904 to 7,029 s each on 4 vCPUs (AMD EPYC, Intel Xeon).", "r²SCAN relaxation, 128 runs (166 atoms): 100 to 1,535 s each on 16 vCPUs (AMD EPYC, Intel Xeon).", "HSE06 single point, 4 runs (166 atoms): 404 to 807 s each on 16 vCPUs (AMD EPYC, Intel Xeon)."]}